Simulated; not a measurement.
{"material": "amorphous SiO₂/largely crystalline HfO₂ with an oxide layer of Po, at 10.9×10¹⁴ cations/cm²", "family": "thinner and thicker dipole layers between amorphous silica and largely crystalline hafnia", "design": {"dopant": "Po", "codopant": null, "share": 50, "cations": 12}, "added_cations_1e14_per_cm2": {"Po": 10.88}, "method": "Learned potentials made this structure. NEP89 quenched the two films, and PET-MAD relaxed them, and then, with every mass set to 25 u, melted the middle of the stack at 5000 K, held it at 3200 K for 4.5 ps, cooled it to 1400 K in 9 ps and then to 100 K, and relaxed it. r²SCAN at 500 eV (PAW, Γ point, dipole correction) then relaxed it for up to 12 steps, towards 0.12 eV/Å. Atoms tagged 0 stayed where the potentials put them, and those tagged 2 moved as one body. The undoped stacks' and crystalline oxides' values were calculated beforehand in the DFT code, with the same PAW files. A threshold shift is the vacuum step of a blank, which is the same stack with a layer of HfO₂, less this stack's. The blank's layer has as many cations as this one. What HSE06 adds to the blank is taken from a blank with eight. No cell was tested for whether bonds still join the silica to the hafnia.", "check_against_measurements": "At this dose the method failed its check. With La, Al and Y, mean shifts from the blank were 0.37 V off, where predicting no shift gives 0.29, though the three came out in the measured order. From the stack with no layer, which wasn't the check's zero, they were 0.20 V off. The measured values were interpolated or scaled from other doses, and the other elements and quantities are unchecked at this one. No measured shift was compared for Po.", "limits": "There is no silicon channel, gate metal or fixed charge, and the layer was put at the interface by hand. The potentials have no explicit long-range electrostatics. PET-MAD's energies favour large dipoles more than r²SCAN's do, so it probably exaggerates differences between layers. The slab's free faces can set its gap. The melt's height is fixed by an assumed volume for each oxide, which the added thickness mostly repeats.", "note": "This is one small glass. Its step scatters from glass to glass by 0.6 to 1.2 V, depending on the layer, so only the mean of many is a prediction. A state's shares are as the DFT code divides it among the atoms, and another division would give other shares.", "zero_of_the_shifts": "The blank only adds HfO₂ to HfO₂, which should shift nothing, yet its vacuum step lies 0.41 ± 0.05 V from that of the stack with no layer, for an unknown cause. So the zero of these shifts is unsure by about that much, and those from the blank were mostly more negative than the measured ones.", "threshold_shift_of_all_cells_V": {"mean": -0.994, "standard_error": 0.062, "cells": 125, "mean_from_the_stack_with_no_layer": -0.578}, "r2SCAN": {"vacuum_step_hafnia_less_silica_eV": -0.789, "slab_gap_eV": 1.51, "highest_filled_state_shares": {"O": 0.36, "Si": 0.01, "Hf": 0.0, "Po": 0.63}, "lowest_empty_state_shares": {"O": 0.48, "Si": 0.03, "Hf": 0.0, "Po": 0.49}, "threshold_shift_V": -0.681, "largest_force_left_eV_per_angstrom": 0.494, "dopants": {"Po": {"effective_coordination_number": 3.91, "oxygen_bond_angstrom": 2.12, "share_of_its_oxygens_on_Si": 0.46, "share_of_its_oxygens_on_Hf": 0.44}}, "Si_O_Si_bridges": 38, "oxygens_on_one_Si": 20, "O_O_bonds": 1}, "structure_from_the_learned_potentials": {"cell_angstrom": [10.5, 10.5, 31.0], "elements": "O O O O O Si Si O Si Si Si O Si Si O O O Si O Si Si O O Si Si Si O O O O O Si O O O O O O O O Si O O O Si O O O O O O O O Si O O O Si Si O Si Si Si O Si O Si O O O O O Hf O O O Hf O Hf O O O O O O O Hf O O O Hf Hf O O O O Hf O O O O O O Hf Hf O Hf O Hf O O Hf O O Hf Hf O O Hf O Hf O Hf O Hf O Hf O O Hf O Hf O O Hf O O O O O O O Hf Hf O O O O O O Po O Po Po Po Po O Po Po O O Po O O O Po Po O O Po O O O O Po O O O O O", "tags": "101011000000111100101101001100010011001110100001010111001011010010110110211222221212112212212221212111111112222111222112211211122212121221211211111111111111111111111111111111111111", "positions_angstrom": [[9.182, 7.901, 9.875], [6.463, 9.793, 5.189], [6.315, 8.957, 9.719], [7.145, 3.904, 5.57], [3.708, 4.601, 14.722], [9.479, 0.764, 9.005], [5.062, 9.721, 6.027], [4.737, 3.018, 6.113], [2.286, 0.317, 6.107], [1.471, 7.931, 7.376], [6.609, 5.971, 8.462], [3.157, 4.156, 7.843], [9.602, 2.253, 15.533], [7.866, 5.18, 11.036], [8.164, 6.544, 11.845], [4.761, 2.191, 15.978], [5.326, 6.929, 8.088], [5.747, 4.28, 6.305], [9.473, 3.596, 14.578], [3.699, 2.698, 7.303], [8.34, 8.03, 11.267], [9.107, 8.939, 12.352], [3.79, 0.089, 5.471], [4.773, 5.827, 14.694], [8.681, 3.822, 6.138], [6.807, 9.943, 8.456], [10.372, 10.167, 9.87], [5.064, 3.176, 10.826], [4.597, 8.189, 5.917], [6.177, 4.528, 7.856], [0.676, 4.201, 8.482], [4.001, 2.204, 10.052], [8.748, 3.639, 7.758], [8.982, 10.395, 5.25], [0.444, 5.56, 12.746], [6.716, 5.725, 10.032], [1.889, 9.407, 6.818], [8.011, 6.479, 7.742], [9.807, 2.199, 9.688], [7.837, 0.565, 9.096], [2.128, 4.305, 9.195], [4.516, 2.015, 8.522], [4.155, 7.357, 14.606], [9.978, 0.842, 7.466], [9.97, 1.032, 5.85], [5.452, 10.163, 7.566], [8.366, 7.775, 5.427], [2.548, 2.972, 10.052], [2.732, 6.909, 7.124], [1.264, 8.13, 8.938], [0.962, 0.732, 5.243], [3.419, 1.408, 13.511], [1.947, 5.498, 10.344], [0.163, 8.541, 10.01], [9.45, 2.54, 5.491], [2.49, 1.681, 6.98], [4.044, 9.104, 12.453], [7.912, 9.303, 5.768], [1.442, 6.332, 11.711], [7.071, 9.091, 10.967], [9.066, 6.73, 6.482], [3.237, 7.999, 13.418], [4.341, 6.862, 6.778], [4.889, 5.607, 5.873], [8.507, 8.154, 15.174], [9.337, 5.275, 5.8], [9.725, 3.695, 9.034], [2.85, 2.414, 17.922], [0.046, 7.358, 6.812], [0.848, 7.843, 11.321], [9.151, 4.678, 10.183], [7.828, 9.237, 7.402], [9.649, 9.451, 24.271], [8.334, 2.15, 16.576], [5.655, 5.514, 13.347], [0.262, 0.702, 23.991], [6.981, 7.701, 25.362], [5.829, 2.451, 25.801], [4.39, 2.449, 24.282], [3.021, 9.443, 25.744], [6.903, 9.405, 18.809], [0.577, 5.952, 25.807], [1.828, 5.875, 21.953], [5.83, 5.955, 25.801], [10.127, 8.357, 15.28], [9.607, 2.391, 22.156], [6.981, 4.202, 25.367], [3.02, 5.946, 25.755], [6.548, 1.464, 13.693], [0.263, 4.2, 23.994], [9.646, 2.452, 24.274], [2.662, 7.631, 21.669], [2.984, 0.7, 23.796], [5.51, 4.199, 23.985], [3.021, 2.442, 25.76], [6.038, 1.732, 18.652], [9.648, 5.952, 24.27], [4.045, 0.854, 20.07], [0.578, 2.449, 25.811], [6.397, 7.926, 21.271], [9.105, 9.474, 21.978], [4.029, 9.511, 22.063], [1.379, 7.501, 19.951], [2.67, 0.706, 21.556], [8.762, 4.186, 21.586], [1.428, 0.666, 19.698], [5.529, 6.1, 20.456], [5.511, 7.698, 23.976], [4.392, 5.948, 24.281], [2.987, 7.687, 23.795], [8.268, 2.455, 25.739], [8.336, 7.572, 21.599], [9.569, 10.288, 17.34], [4.381, 9.418, 18.541], [1.729, 7.697, 25.38], [1.728, 4.196, 25.387], [8.237, 4.201, 23.782], [9.05, 7.524, 19.754], [8.615, 5.794, 18.72], [8.237, 0.706, 23.782], [6.978, 0.702, 25.364], [7.219, 2.833, 21.414], [8.287, 0.877, 21.616], [8.268, 9.452, 25.732], [2.984, 4.35, 21.639], [1.83, 2.664, 21.093], [5.275, 9.391, 20.408], [2.985, 4.189, 23.803], [0.578, 9.449, 25.808], [4.394, 9.448, 24.273], [7.903, 7.983, 16.663], [1.73, 0.697, 25.382], [1.331, 8.834, 17.758], [0.265, 7.702, 23.986], [5.523, 2.36, 20.561], [5.83, 9.451, 25.794], [8.269, 5.955, 25.734], [6.033, 0.044, 16.697], [8.239, 7.699, 23.779], [9.571, 4.342, 19.76], [4.37, 5.93, 22.187], [5.508, 0.701, 23.98], [7.803, 0.594, 18.01], [4.313, 0.828, 17.913], [7.052, 4.281, 18.438], [8.777, 0.953, 19.686], [6.378, 0.423, 21.191], [7.454, 5.605, 20.8], [1.672, 4.656, 16.666], [2.795, 6.727, 12.532], [1.87, 6.3, 18.211], [8.469, 6.7, 14.396], [0.31, 9.286, 19.627], [5.593, 3.467, 12.795], [4.889, 0.374, 14.893], [10.138, 5.57, 14.851], [2.108, 9.037, 13.956], [6.913, 4.047, 16.493], [0.715, 9.931, 16.131], [7.631, 9.387, 14.481], [3.849, 0.758, 10.745], [2.581, 0.064, 12.25], [7.415, 3.932, 11.987], [4.062, 7.514, 20.192], [8.633, 5.16, 16.628], [5.937, 8.222, 17.342], [2.634, 3.077, 15.83], [9.596, 0.944, 14.494], [9.486, 5.991, 22.226], [8.222, 0.27, 13.056], [10.445, 6.25, 17.829], [4.133, 2.393, 22.153], [2.035, 4.666, 19.528], [1.544, 9.439, 21.515], [1.057, 2.759, 19.137], [0.507, 2.079, 16.308], [5.674, 5.85, 16.052], [6.392, 6.729, 18.672], [3.259, 0.153, 16.251], [4.656, 4.224, 20.287]]}, "structure_after_r2SCAN": {"cell_angstrom": [10.5, 10.5, 31.0], "elements": "O O O O O Si Si O Si Si Si O Si Si O O O Si O Si Si O O Si Si Si O O O O O Si O O O O O O O O Si O O O Si O O O O O O O O Si O O O Si Si O Si Si Si O Si O Si O O O O O Hf O O O Hf O Hf O O O O O O O Hf O O O Hf Hf O O O O Hf O O O O O O Hf Hf O Hf O Hf O O Hf O O Hf Hf O O Hf O Hf O Hf O Hf O Hf O O Hf O Hf O O Hf O O O O O O O Hf Hf O O O O O O Po O Po Po Po Po O Po Po O O Po O O O Po Po O O Po O O O O Po O O O O O", "tags": "101011000000111100101101001100010011001110100001010111001011010010110110211222221212112212212221212111111112222111222112211211122212121221211211111111111111111111111111111111111111", "positions_angstrom": [[9.213, 7.972, 9.864], [6.463, 9.793, 5.189], [6.334, 8.917, 9.685], [7.145, 3.904, 5.57], [4.132, 4.705, 14.342], [9.48, 0.787, 9.009], [5.062, 9.721, 6.027], [4.737, 3.018, 6.113], [2.286, 0.317, 6.107], [1.471, 7.931, 7.376], [6.609, 5.971, 8.462], [3.157, 4.156, 7.843], [9.832, 2.435, 15.7], [7.965, 5.244, 10.998], [8.267, 6.603, 11.817], [5.023, 2.174, 15.807], [5.326, 6.929, 8.088], [5.747, 4.28, 6.305], [9.716, 3.67, 14.619], [3.699, 2.698, 7.303], [8.363, 8.11, 11.257], [9.137, 9.093, 12.265], [3.79, 0.089, 5.471], [5.214, 5.92, 14.477], [8.681, 3.822, 6.138], [6.807, 9.943, 8.456], [10.415, 10.222, 9.864], [5.061, 3.243, 10.845], [4.597, 8.189, 5.917], [6.177, 4.528, 7.856], [0.676, 4.201, 8.482], [4.03, 2.257, 10.056], [8.748, 3.639, 7.758], [8.982, 10.395, 5.25], [0.585, 5.607, 12.704], [6.762, 5.756, 10.03], [1.889, 9.407, 6.818], [8.011, 6.479, 7.742], [9.777, 2.23, 9.696], [7.84, 0.558, 9.099], [2.133, 4.319, 9.183], [4.516, 2.015, 8.522], [4.609, 7.432, 14.285], [9.978, 0.842, 7.466], [9.97, 1.032, 5.85], [5.452, 10.163, 7.566], [8.366, 7.775, 5.427], [2.563, 3.004, 10.059], [2.732, 6.909, 7.124], [1.273, 8.161, 8.929], [0.962, 0.732, 5.243], [3.667, 1.322, 13.435], [1.993, 5.555, 10.271], [0.196, 8.592, 10.019], [9.45, 2.54, 5.491], [2.49, 1.681, 6.98], [4.17, 9.09, 12.166], [7.912, 9.303, 5.768], [1.552, 6.385, 11.658], [7.035, 9.086, 10.953], [9.066, 6.73, 6.482], [3.499, 8.013, 13.244], [4.341, 6.862, 6.778], [4.889, 5.607, 5.873], [8.794, 8.353, 15.178], [9.337, 5.275, 5.8], [9.73, 3.718, 9.028], [2.973, 2.204, 18.041], [0.046, 7.358, 6.812], [0.928, 7.901, 11.312], [9.246, 4.801, 10.112], [7.828, 9.237, 7.402], [9.932, 9.511, 24.214], [8.414, 2.259, 16.543], [6.162, 5.462, 13.23], [0.544, 0.762, 23.934], [7.263, 7.761, 25.305], [6.112, 2.511, 25.744], [4.672, 2.509, 24.225], [3.304, 9.503, 25.687], [7.163, 9.484, 18.809], [0.859, 6.012, 25.75], [2.086, 5.869, 21.813], [6.112, 6.015, 25.744], [10.417, 8.619, 15.222], [9.87, 2.458, 22.091], [7.264, 4.262, 25.31], [3.302, 6.006, 25.698], [6.844, 1.504, 13.44], [0.545, 4.26, 23.938], [9.929, 2.512, 24.217], [2.952, 7.621, 21.606], [3.266, 0.76, 23.739], [5.792, 4.259, 23.928], [3.303, 2.502, 25.703], [6.23, 1.801, 18.558], [9.93, 6.012, 24.213], [4.297, 0.863, 20.043], [0.86, 2.509, 25.754], [6.626, 7.984, 21.224], [9.383, 9.536, 21.885], [4.298, 9.555, 22.016], [1.658, 7.535, 19.87], [2.914, 0.72, 21.517], [9.01, 4.252, 21.536], [1.595, 0.629, 19.794], [5.77, 6.131, 20.361], [5.793, 7.758, 23.919], [4.675, 6.008, 24.224], [3.269, 7.747, 23.738], [8.551, 2.515, 25.682], [8.546, 7.612, 21.592], [9.81, 10.441, 17.338], [4.66, 9.474, 18.485], [2.012, 7.757, 25.324], [2.01, 4.256, 25.33], [8.52, 4.261, 23.725], [9.306, 7.61, 19.76], [8.812, 5.89, 18.698], [8.519, 0.766, 23.725], [7.26, 0.762, 25.308], [7.46, 2.893, 21.373], [8.538, 0.955, 21.561], [8.551, 9.512, 25.675], [3.249, 4.341, 21.596], [2.117, 2.7, 21.048], [5.53, 9.453, 20.362], [3.267, 4.249, 23.746], [0.861, 9.509, 25.751], [4.676, 9.508, 24.216], [8.2, 8.217, 16.676], [2.012, 0.757, 25.326], [1.514, 8.937, 17.742], [0.548, 7.762, 23.93], [5.774, 2.411, 20.501], [6.112, 9.511, 25.738], [8.552, 6.015, 25.677], [6.322, 0.053, 16.629], [8.522, 7.759, 23.722], [9.75, 4.431, 19.701], [4.625, 6.001, 22.119], [5.79, 0.761, 23.923], [8.022, 0.66, 17.962], [4.498, 0.882, 17.85], [7.165, 4.363, 18.606], [9.007, 1.057, 19.632], [6.635, 0.493, 21.138], [7.673, 5.703, 20.853], [1.726, 5.416, 15.968], [2.938, 6.738, 12.432], [2.003, 6.366, 18.069], [8.678, 6.958, 14.399], [0.517, 9.254, 19.699], [5.852, 3.46, 12.728], [5.095, 0.409, 14.855], [10.348, 5.645, 14.785], [2.438, 9.048, 13.914], [6.972, 4.114, 16.67], [0.955, 10.107, 16.195], [7.961, 9.653, 14.531], [3.902, 0.792, 10.683], [2.752, 0.042, 12.218], [7.594, 3.878, 11.808], [4.324, 7.553, 20.1], [8.671, 5.204, 16.656], [6.218, 8.339, 17.3], [3.087, 3.691, 15.861], [9.98, 1.11, 14.669], [9.757, 6.052, 22.173], [8.632, 0.487, 13.152], [10.569, 6.368, 17.754], [4.434, 2.443, 22.104], [2.183, 4.66, 19.204], [1.804, 9.403, 21.54], [1.25, 2.672, 19.08], [0.596, 2.421, 16.689], [5.949, 5.951, 15.912], [6.678, 6.83, 18.617], [3.606, -0.019, 16.19], [4.855, 4.265, 20.229]]}, "run_times": ["melt and quench of 2 cells with the learned potential PET-MAD, 64 runs (180 atoms): 2,282 to 5,614 s each on 4 vCPUs (AMD EPYC, Intel Xeon).", "r²SCAN relaxation, 125 runs (180 atoms): 620 to 2,383 s each on 16 vCPUs (AMD EPYC, Intel Xeon).", "HSE06 single point, 4 runs (180 atoms): 995 to 1,113 s each on 16 vCPUs (AMD EPYC)."]}